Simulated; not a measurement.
{"formula": "MgCdTe2", "space_group": "Pmc2_1", "property": "point defect", "of": {"defect": "Co on Mg's site"}, "method": {"name": "r²SCAN+rVV10 supercell at one k-point, searched from several starting structures in PBEsol, corrected for its size, and set against HSE06's band edges", "program": "VASP 6.6.1, with our DFT code for the band edges and the permittivity, and pydefect 0.10.1 for the correction", "known_error": "Twenty-nine levels of Ti to Cu, nearly all in tetrahedral semiconductors, were 0.2 eV from measured ones on average, but both in gaps of over 3.5 eV were 0.8 too high; formation energies were 0.5 eV off for Schottky and Frenkel pairs, nearly all in halides, and a like calculation of neutral oxygen vacancies was 0.8 eV off."}, "notes": ["Charges from +3 to −3 were calculated, in a supercell of 48 atoms whose images lie 10.9 Å apart. There, at one mean-value k-point, away from Γ, VASP relaxed 35 defect structures with PBEsol, and then, with r²SCAN+rVV10, the best at each charge that the defect held. A relaxation stops, often at its first step in the second functional, once it is predicted to gain under 4 meV more in the first or 8 meV in the second, and that gain is counted. One that runs out of steps may have up to 50 meV left. The size correction (after Kumagai and Oba) uses a static permittivity of 8.3 to 8.8 by axis.", "Where Co has a partly filled d or f shell, its levels are less sure, since r²SCAN misplaces such a shell.", "The remaining notes are on the crystal's structure and ground state.", "The gap in r²SCAN+rVV10 is typically 20 to 30% too narrow, by our tests.", "With spin–orbit coupling a gap in r²SCAN+rVV10 is usually too narrow, so it needn't be nearer the real one than the gap without."], "caution": "Some of these results are doubtful; see the notes after them.", "structure": {"cell": {"a": 4.588, "b": 7.908, "c": 7.498}, "sites": [["Mg", "2a", 0, 0.1665, 0], ["Cd", "2b", 0.5, 0.3332, 0.4986], ["Te", "2a", 0, 0.1639, 0.6283], ["Te", "2b", 0.5, 0.3293, 0.1211]], "relaxed_in": "r²SCAN+rVV10", "starting_structure": "a calculated one from the Alexandria database"}, "values": {"host_band_gap_eV": 2.42, "stable_charges": [0, -1], "transition_levels": [{"charges": "0/-1", "above_valence_band_eV": 1.88, "below_conduction_band_eV": 0.54}], "formation_energy_with_fermi_level_at_valence_band_top_eV": {"+2": 1.09, "+1": 0.57, "0": 0.54, "-1": 2.42}, "formation_energy_with_fermi_level_in_mid_gap_eV": 0.54, "growth_for_these_energies": {"favours_the_defect": "most", "chemical_potentials_from_elements_at_0_K_eV": {"Co": 0.0, "Mg": -1.77}, "in_equilibrium_with": ["elemental Co", "solid CdTe from the Materials Project", "solid CoTe₂ from the Materials Project"]}, "unpaired_electrons": {"0": 3, "-1": 2}, "capture_of_a_carrier": {"charge_before": -1, "captures": "hole", "zero_phonon_line_eV": 1.88, "relaxation_energy_eV": 0.19, "mean_phonon_energy_meV": 18, "huang_rhys_factor": 10.7, "classical_barrier_to_nonradiative_capture_eV": 3.81, "emission_peak_if_radiative_eV": 1.69, "emission_width_at_300_K_eV": 0.24}}, "ground_state": {"method": "r²SCAN+rVV10", "program": "our DFT code", "energy_above_hull_meV_per_atom": 4, "magnetic_order": "none"}, "notes_on_the_results": {"notes": ["Aligned by the mean electrostatic potential, HSE06's valence-band top lies 0.25 eV below r²SCAN+rVV10's, and its conduction-band bottom 0.11 eV above r²SCAN+rVV10's, whose gap is 2.06 eV with the supercell's settings. These values leave out spin–orbit coupling, which narrows the ground state's gap by 0.25 eV. Unless it is said below, a deep level stays put while those edges move, so its depth changes by that edge's shift.", "No positive state was found to be stable in the gap (though the crossing (+1/0) lies only 0.04 eV inside the valence band).", "At a charge of 0, with three unpaired electrons and 90% of the atoms' spin on one Co, it has 4 Te at 2.61 Å, where Mg had 4 Te at 2.78 Å. At a charge of −1, with two unpaired electrons and 97% of the atoms' spin on one Co, it has 4 Te at 2.59 to 2.62 Å, where Mg had 4 Te at 2.78 Å.", "These energies put the crystal 4 meV per atom above its competing phases of other formulas, which is within the functional's error, so it is taken as level with them, which narrows the chemical potentials' range or fixes them.", "At a charge of −1 the defect can capture a hole from the valence-band top, which frees 1.88 eV. The atoms then move, by 3.6 amu^½ Å in mass-weighted distance, and give 0.19 eV to phonons, so the emission peaks at 1.69 eV. Of that relaxation, 0.08 eV is the correction for the cell's size, mostly for the ions' polarisation beyond it. The motion and its forces are only those within the cell. By the forces that set off that motion, the phonons' mean energy is 18 meV, and so the Huang–Rhys factor is 11. That makes the band 0.14 eV wide at half its height in the cold, and 0.24 eV at 300 K. The two states' parabolas cross 3.8 eV up, which is the classical barrier to capture without light. Any error in HSE06's gap passes into these energies. Stiff modes rule the phonons' mean energy, so the Huang–Rhys factor is a lower bound. This isn't the light of a transition within Co's own d or f shells, which wasn't calculated. In our tests in GaN, this method's emission peaks were 0.15 to 0.9 eV too low.", "With the Fermi level at the valence-band top, the formation energy is 1.64 eV at a charge of +3 and 9.78 eV at −3. By these runs those charges are never stable, and in a larger cell the defect may not keep them.", "At a charge of +2, where it isn't stable, the last carriers may be the band's own, which only so small a cell holds near the defect. Only the nearest neighbours are listed, so longer bonds may be left out. HSE06 often makes so wide a gap too narrow, by a few tenths of an eV or, in the widest, by over 2 eV, so levels may lie further from one edge or both than is given, and one just inside the true gap may be missed. The edges' error also passes into the formation energies of charged states, and of those with a shallow or localised carrier.", "Another form of this crystal is 1 meV per atom lower, so this one may be unstable to a distortion that this supercell can't hold."]}, "run_times": {"this_property": ["Our DFT code, r²SCAN single point, 2 runs (8 atoms): 8 s (45 k-points) and 16 s (144 k-points) on 4 vCPUs (AMD EPYC).", "Our DFT code, r²SCAN single point with band energies, 3 runs (8 atoms): from 9 s (45 k-points, bands at 4 k-points) to 16 s (45 k-points, bands at 48 k-points) on 4 vCPUs (AMD EPYC), summing to 37 s.", "Our DFT code, HSE06 single point with band energies (8 atoms, 45 k-points, bands at 2 k-points): 67 s on 16 vCPUs (AMD EPYC).", "Our DFT code, r²SCAN DFPT Γ-point phonons, permittivity and Born charges with their ground state (8 atoms, 54 k-points, 128-point k-mesh for the density and further k-points of its own for the field's response): 78 s on 16 vCPUs (AMD EPYC).", "pydefect, finite-size charge corrections, 43 runs: 2 to 3 s each on 4 vCPUs, summing to 93 s.", "Its runs, timed or not, include those on the perfect crystal, and any on an element, but not those behind its hull of competing phases."]}}